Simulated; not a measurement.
{"formula": "ScNi2Cu4", "space_group": "I4/mmm", "property": "plasma frequency and Fermi velocity", "method": {"name": "r²SCAN", "program": "The DFT code and BoltzTraP2 26.3.1", "known_error": "In our tests on 28 metals, its plasma frequencies missed the measured ones by 13% in the median and were mostly too high, most of all in the magnets Fe and FeSn, at 1.7 and 2.6 times the measured."}, "notes": ["BoltzTraP2 interpolated the bands from 574 irreducible k-points. The sums over the Fermi surface are at 300 K, without spin–orbit coupling. The plasma frequency is Drude's, unscreened. All electrons are taken to have one mean free path λ, which isn't calculated. Correlations that make electrons heavier are left out."], "values": {"plasma_frequency_eV": 4.17, "rms_fermi_velocity_1e5_m_per_s": 4.2, "resistivity_times_mean_free_path_1e-16_ohm_m2": 12.5, "lowest_plasma_frequency_eV": 3.22, "highest_plasma_frequency_eV": 4.57, "resistivity_times_mean_free_path_along_best_axis_1e-16_ohm_m2": 10.5, "resistivity_times_mean_free_path_along_worst_axis_1e-16_ohm_m2": 20.3}, "structure": {"cell": {"a": 6.1, "c": 4.72}, "sites": [["Sc", "2a", 0, 0, 0], ["Ni", "4d", 0, 0.5, 0.25], ["Cu", "8h", 0.3039, 0.3039, 0]], "relaxed_in": "r²SCAN", "starting_structure": "a calculated one from the Alexandria database"}, "ground_state": {"method": "r²SCAN", "program": "dft", "energy_above_hull_meV_per_atom": 81, "magnetic_order": "none"}, "notes_on_the_results": {"notes": ["The plasma frequency is 4.57 eV in the ab plane and 3.22 along c, with a root mean square of 4.17. On their own k-mesh, these sums have 0.47 states per eV and atom at the Fermi level.", "The resistivity times λ is 10.5 × 10⁻¹⁶ Ω m² in the ab plane and 20.3 along c, with a harmonic mean of 12.5."]}, "run_times": {"this_property": ["r²SCAN single point with band energies, 4 runs (7 atoms, 500 k-points): from 12 s (bands at 94 k-points) to 25 s (bands at 320 k-points) on 4 vCPUs (AMD EPYC), summing to 81 s.", "r²SCAN single point with band energies (7 atoms, 500 k-points, bands at 574 k-points): 10 s on 16 vCPUs (AMD EPYC).", "BoltzTraP2, band interpolation and Boltzmann transport, 3 runs (7 atoms, 7 bands): from 5 s (94 irreducible k-points) to 6 s (574 irreducible k-points) on 4 vCPUs (Intel Xeon), summing to 16 s.", "Together these used 9.1 vCPU-minutes."]}}